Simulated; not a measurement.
{"formula": "C5H6ClN3O3", "space_group": "P2_1/c", "property": "relaxed structure and formation energy", "method": {"name": "r²SCAN+rVV10", "program": "dft", "known_error": "On molecular and organic crystals with hydrogen in our tests, none with a Hubbard U, it put 14 formation energies 0.1 eV per atom below their measured enthalpies, and made volumes 5% too small, on average. Its competing phases and elements may have used any of our builds. Put on one zero, their energies agreed within 0.13 meV per atom in nine of ten, but about one magnetic run in fifty ended in another state."}, "notes": ["The hull is built from a list of measured and predicted phases of these elements, in the same method. Most of those were relaxed by a learned potential and then loosely by DFT, which in a few left the potential's cell as it was.", "The formation energy leaves out zero-point energy, which matters with so much hydrogen, and in our tests those of compounds rich in N–H bonds lay 0.06 to 0.19 eV per atom below their measured enthalpies.", "The cohesive energy is relative to free atoms, and not to free molecules.", "An organic compound can lie far above the hull and still keep, since its bonds change only over high barriers.", "The groups are judged by their atoms' distances, and leave out bonds to metals.", "A label such as C1 counts that element's sites, in the structure's order.", "The formation energy is relative to graphite, H₂ molecules, O₂ molecules, N₂ molecules and Cl₂ molecules.", "Our list of phases has no other structure of this formula, so none was compared.", "In a crystal of molecules, the gap in r²SCAN+rVV10 was typically 35 to 45% narrower than by G₀W₀ in our tests."], "values": {"formation_energy_eV_per_atom": -0.249, "energy_above_hull_meV_per_atom": 417, "cohesive_energy_eV_per_atom": 4.52, "band_gap_eV": 2.86, "gap_is_direct": false, "least_direct_gap_eV": 2.93, "density_g_per_cm3": 1.78, "volume_Å3_per_atom": 9.95, "magnetic_order": "none", "covalent_groups_of_non_metals_per_formula_unit": {"C5H6ClN2": 1, "NO3": 1}, "dimensions_of_bonding": 0, "is_polar": false, "nearest_neighbours_Å": {"H–N": 1.02, "C–H": 1.08, "O–N": 1.25, "C–N": 1.33, "C–C": 1.37, "C–Cl": 1.73}, "neighbours": {"C1 and C3": "1 H at 1.08 Å and 2 C at 1.37 to 1.41 Å (C–C–C 119 to 120°)", "C2": "1 H at 1.08 Å, 1 N at 1.35 Å and 1 C at 1.37 Å (N–C–C 119°)", "C4": "2 N at 1.33 and 1.36 Å and 1 C at 1.41 Å", "C5": "2 C at 1.37 and 1.41 Å (120° apart) and 1 Cl at 1.73 Å", "H1, H3 and H4": "1 C at 1.08 Å", "H2": "1 N at 1.04 Å, facing 1 O at 1.72 Å (N–H···O 179°)", "H5 and H6": "1 N at 1.02 Å, facing 1 O at 1.85 Å (N–H···O 175 to 177°)", "O1, O2 and O3": "1 N at 1.25 to 1.26 Å", "N1": "1 H at 1.04 Å and 2 C at 1.35 and 1.36 Å (C–N–C 124°)", "N2": "2 H at 1.02 Å (121° apart) and 1 C at 1.33 Å", "N3": "3 O (2 at 1.25 and 1 at 1.26 Å)", "Cl": "1 C at 1.73 Å"}, "lowest_mixture_of_other_formulas": [{"formula": "C3H3O3N3", "space_group": "C2/c", "share_of_atoms": 0.444, "formation_energy_eV_per_atom": -0.711, "structure_is_from": "the Materials Project"}, {"formula": "NH4Cl", "space_group": "P-43m", "share_of_atoms": 0.333, "formation_energy_eV_per_atom": -0.706, "structure_is_from": "the Materials Project"}, {"formula": "C", "share_of_atoms": 0.139}, {"formula": "CO2", "space_group": "Pa-3", "share_of_atoms": 0.083, "formation_energy_eV_per_atom": -1.384, "structure_is_from": "the Materials Project"}], "energy_above_that_mixture_meV_per_atom": 417}, "measured": ["Measured at 299 K: a = 4.788 Å, b = 13.029 Å, c = 12.779 Å and β = 101.44° (Acta Crystallographica E, 2009; COD 2223715). The relaxed volume is 8.3% smaller. In the measured cell, the relaxed fractional coordinates put every atom but H within 0.09 Å of its measured place, and every H within 0.24 Å. A measured place of H is often rough, above all where it was found with X-rays, which hardly see H and put it too near the atom that it is bonded to.", "Measured: volume 10.85 Å³/atom (299 K, diffraction)."], "structure": {"cell": {"a": 4.598, "b": 12.913, "c": 12.419, "beta": 103.71}, "sites": [["C", "4e", 0.0398, 0.1294, 0.3313], ["C", "4e", 0.0928, 0.7304, 0.5186], ["C", "4e", 0.1159, 0.5978, 0.0933], ["C", "4e", 0.1329, 0.2336, 0.3313], ["C", "4e", 0.1789, 0.6684, 0.0158], ["H", "4e", 0.1005, 0.0761, 0.2728], ["H", "4e", 0.1231, 0.1236, 0.9053], ["H", "4e", 0.1386, 0.6705, 0.4639], ["H", "4e", 0.1889, 0.5181, 0.0925], ["H", "4e", 0.3593, 0.219, 0.2112], ["H", "4e", 0.3727, 0.1563, 0.7719], ["O", "4e", 0.2278, 0.5044, 0.4073], ["O", "4e", 0.4631, 0.1231, 0.1165], ["O", "4e", 0.4642, 0.5255, 0.6982], ["N", "4e", 0.0563, 0.2007, 0.9052], ["N", "4e", 0.2918, 0.2302, 0.763], ["N", "4e", 0.4354, 0.5337, 0.3643], ["Cl", "4e", 0.3534, 0.6267, 0.9148]], "relaxed_in": "r²SCAN+rVV10", "before_relaxation": {"source": "a measured one from the Crystallography Open Database", "space_group": "P2_1/c", "cell": {"a": 4.788, "b": 13.029, "c": 12.779, "beta": 101.44}, "sites": [["C", "4e", 0.0428, 0.1338, 0.3327], ["C", "4e", 0.0878, 0.7288, 0.5192], ["C", "4e", 0.1112, 0.6022, 0.0943], ["C", "4e", 0.1377, 0.2366, 0.3333], ["C", "4e", 0.1737, 0.6719, 0.0176], ["H", "4e", 0.0854, 0.0878, 0.2825], ["H", "4e", 0.1153, 0.1356, 0.9057], ["H", "4e", 0.1318, 0.6819, 0.4701], ["H", "4e", 0.1751, 0.5348, 0.095], ["H", "4e", 0.344, 0.2321, 0.2196], ["H", "4e", 0.3487, 0.1646, 0.7699], ["O", "4e", 0.2376, 0.5061, 0.4032], ["O", "4e", 0.4619, 0.1231, 0.1204], ["O", "4e", 0.4616, 0.5237, 0.7002], ["N", "4e", 0.0639, 0.1988, 0.9063], ["N", "4e", 0.2955, 0.2278, 0.7664], ["N", "4e", 0.4403, 0.5345, 0.3611], ["Cl", "4e", 0.3547, 0.6297, 0.9207]]}}, "notes_on_the_results": {"notes": ["DFT reaches this structure both by itself and after a learned potential has taken the relaxation's first steps. No distortion of lower symmetry was looked for, except any that an order of spins or orbitals brings, so the crystal may be unstable against one.", "Its volume ends 8% smaller than in the measured structure from which it began. The calculation leaves out thermal and zero-point expansion.", "The strongest bonds, judged by their lengths, form separate C₅H₆N₂Cl and NO₃ groups, and the shortest contact between those is H–O at 1.72 Å. Between atoms other than H it is O–N at 2.76 Å.", "No moments survive from a start with parallel spins.", "The band gap is indirect, from a point near k = (0.37, 0.06, 0.24) to Γ. The least direct gap lies at Γ. Here k is in the reciprocal axes of the conventional cell."]}, "run_times": {"relaxation_and_ground_state": ["The learned potential PET-MAD, first guess at the structure, which DFT may not use (72 atoms): 39 s on 4 vCPUs (AMD EPYC).", "r²SCAN+rVV10 single point, 2 runs (72 atoms, 20 k-points, spin-polarised): 28 to 46 s each on 16 vCPUs (Intel Xeon).", "r²SCAN+rVV10 relaxation, 5 runs (72 atoms): from 22 s (8 k-points, 10 steps) to 74 s (20 k-points, 14 steps) on 16 vCPUs, summing to 3.3 min.", "r²SCAN+rVV10 single point with band energies, 2 runs (72 atoms, 20 k-points): 39 s (bands at 15 k-points) and 44 s (bands at 69 k-points) on 16 vCPUs (Intel Xeon).", "Together these used 97 vCPU-minutes."]}}